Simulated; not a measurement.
{"material": "KTaO₃/YIn₀.₇₅Lu₀.₂₅O₃ on YIn₀.₇₅Lu₀.₂₅O₃(001)", "family": "junctions of perovskite oxides", "design": {"substrate": "YIn0.75Lu0.25O3", "face": "001", "first": "KTaO3", "second": "YIn0.75Lu0.25O3"}, "junction": "KTaO₃/YIn₀.₇₅Lu₀.₂₅O₃ on YIn₀.₇₅Lu₀.₂₅O₃(001)", "structure": "perovskite", "substrate": "YIn₀.₇₅Lu₀.₂₅O₃", "face": "(001)", "method": {"program": "dft", "version": "0.2.0 for most permittivities and relaxations of superlattices for the spin–orbit shift of a valence edge with Lu 4f", "settings": "PAW at 520 eV. Each layer is relaxed in r²SCAN as a strained bulk crystal. Its band edges are those of a dielectric-dependent hybrid, which is PBE0 with its share of exact exchange set once to the inverse of the layer's electronic permittivity in r²SCAN. r²SCAN adds the shifts from a finer k-mesh and from spin–orbit coupling. The potentials at the atoms of an r²SCAN superlattice line up the two layers, whose middles are held while the interfaces relax, and the barriers are the mean of its two interfaces'. Its mesh is 2×2×2 wherever r²SCAN's shifts on that are within 0.02 eV of those on the hybrids' usual mesh."}, "check_against_measurements": {"summary": "The barrier for holes was compared with five measured junctions (Schafranek et al., 2011; Treske et al., 2015; Baniecki et al., 2017; Kim et al., 2019; Hoffmann et al., 2026), which are too few for a verdict. Two of the five are photoemission values that their authors think 0.3 and 0.4 eV too small, and two more junctions were left out since laboratories disagree. Its mean error was 0.58 eV in a value, more than the measured values' mean size of 0.34 eV, and 0.43 eV in a change between two junctions, which beats predicting no change (0.73 eV) only through one of the five. Two barriers calculated as 1.1 eV were measured as 0.16 and 0.30 eV, and one calculated as −0.54 eV as 0.15 eV. HSE06, which hadn't been chosen beforehand, did better on the same five, with 0.37 eV in a value and 0.16 eV in a change. The barrier for electrons did worse than predicting no change, with a mean error of 1.2 eV on six junctions, whose values were derived from valence offsets and gaps, or from tunnelling fits that their authors call underestimates (Kim et al., 2017 and 2019; Cho et al., 2021). Alloys and the gaps are unchecked.", "properties": {"barrier for holes": {"bar": "missed, with too few cases, an error in a change of 0.43 eV, against a bar of 0.35 and 0.73 for predicting no change, and an error in a value of 0.58 eV, against a bar of 0.17", "least_change_taken_as_resolved": "0.75 eV"}}, "failed": {"barrier for electrons": "an error in a change of 0.83 eV, against a bar of 0.13 and 0.27 for predicting no change"}}, "warnings": "An alloy is one small ordered cell, the interfaces are undoped, and the atoms don't vibrate. Whether a layer could be grown, or would relax its strain, separate or take another structure, is untested. Each bulk layer keeps a centre of inversion, so a ferroelectric is calculated unpolarised. The superlattice's free planes can polarise. In five junctions with a titanate, barring their moves in the plane changed the r²SCAN line-up by up to 0.05 eV. Relaxed in the DFT code's r²SCAN, eleven alloys' lattice constants lay from 0.1% below to 0.8% above the interpolated ones, so an alloy's strains can be out by that much. Two B cations in equal amounts are in rock-salt order, whose gap may be far from a random alloy's. The layers share an AO plane at one interface and a BO₂ plane at the other, and the barriers are the mean of the two. Those planes leave no charge even where the cations' valences differ, so any electron gas is left out.", "definitions": "The barrier for electrons is the second layer's conduction edge less the first's, and that for holes is the first's valence edge less the second's. Of the four methods, the last is the result. The substrate only sets the lattice in the plane. Strain is positive under tension, against a lattice that in an alloy is interpolated linearly between calculated ones.", "barriers_from_the_first_layer_into_the_second_eV": {"r²SCAN": {"electrons": 1.413, "holes": -0.36}, "HSE06": {"electrons": 1.343, "holes": -0.146}, "dielectric-dependent hybrid": {"electrons": 1.415, "holes": 0.057}, "that hybrid with spin–orbit coupling": {"electrons": 1.559, "holes": 0.035}}, "calculated_alignment": "between straddling and staggered, as one barrier is under 0.1 eV", "layers": [{"material": "KTaO₃", "is_an_ordered_model_of_an_alloy": false, "strains_along_the_cell_vectors_in_the_plane_percent": [0.92, 0.92], "principal_strains_in_the_plane_percent": [0.92, 0.92], "strain_along_the_growth_percent": -0.32, "mean_bonds_A": {"Ta–O": 2.005}, "mean_B_O_B_angles_degrees": {"in the plane": 180.0, "across the plane": 180.0}, "electronic_permittivity_r2scan": 4.94, "share_of_exact_exchange": 0.203, "orbitals_of_the_edges_r2scan": {"valence": {"O 2p": 1.0}, "conduction": {"Ta 5d": 1.0}}, "gap_eV": {"r²SCAN": 2.56, "HSE06": 3.508, "dielectric-dependent hybrid": 3.842, "that hybrid with spin–orbit coupling": 3.702}, "structure_before_relaxing_A": {"symbols": ["O", "O", "O", "O", "O", "O", "O", "O", "O", "O", "O", "O", "Ta", "Ta", "Ta", "Ta", "K", "K", "K", "K"], "cell": [[5.695, 0.0, 0.0], [0.0, 5.695, 0.0], [0.0, 0.0, 7.936201]], "positions": [[1.281375, 1.566125, -0.198415], [4.128875, 1.281375, 0.198415], [1.566125, 4.413625, -0.198415], [4.413625, 4.128875, 0.198415], [0.284735, 0.0, 1.98405], [2.562765, 2.8475, 1.98405], [1.281375, 1.566125, 4.166516], [4.128875, 1.281375, 3.769686], [1.566125, 4.413625, 4.166516], [4.413625, 4.128875, 3.769686], [-0.284735, 0.0, 5.952151], [3.132235, 2.8475, 5.952151], [0.0, 0.0, 0.0], [2.8475, 2.8475, 0.0], [0.0, 0.0, 3.968101], [2.8475, 2.8475, 3.968101], [2.8475, 0.0, 1.98405], [0.0, 2.8475, 1.98405], [2.8475, 0.0, 5.952151], [0.0, 2.8475, 5.952151]]}, "structure_after_relaxing_A": {"symbols": ["O", "O", "O", "O", "O", "O", "O", "O", "O", "O", "O", "O", "Ta", "Ta", "Ta", "Ta", "K", "K", "K", "K"], "cell": [[5.695, 0.0, 0.0], [0.0, 5.695, 0.0], [0.0, 0.0, 7.954495]], "positions": [[1.423736, 1.423758, 7.954245], [4.271236, 1.423742, 0.00025], [1.423764, 4.271258, 7.954245], [4.271264, 4.271242, 0.00025], [0.000361, 9e-06, 1.988624], [2.847139, 2.847509, 1.988624], [1.423736, 1.423758, 3.977498], [4.271236, 1.423742, 3.976997], [1.423764, 4.271258, 3.977498], [4.271264, 4.271242, 3.976997], [5.694639, -9e-06, 5.965871], [2.847861, 2.847491, 5.965871], [0.0, 0.0, 0.0], [2.8475, 2.8475, 0.0], [-0.0, -0.0, 3.977248], [2.8475, 2.8475, 3.977248], [2.847525, -0.0, 1.988624], [-2.5e-05, 2.8475, 1.988624], [2.847475, 0.0, 5.965871], [2.5e-05, 2.8475, 5.965871]]}}, {"material": "YIn₀.₇₅Lu₀.₂₅O₃", "is_an_ordered_model_of_an_alloy": true, "strains_along_the_cell_vectors_in_the_plane_percent": [0.0, 0.0], "principal_strains_in_the_plane_percent": [0.0, 0.0], "strain_along_the_growth_percent": 0.72, "mean_bonds_A": {"In–O": 2.173, "Lu–O": 2.195}, "warning": "The check against measurements took every spin–orbit shift from r²SCAN, so it doesn't test this layer's valence edge's, which is the hybrid's own.", "spin_orbit_shift_of_the_valence_edge": {"method": "the dielectric-dependent hybrid, in the DFT code's", "k_mesh": [2, 2, 2], "eV": 0.02}, "mean_B_O_B_angles_degrees": {"in the plane": 138.1, "across the plane": 131.8}, "electronic_permittivity_r2scan": 4.2, "share_of_exact_exchange": 0.238, "orbitals_of_the_edges_r2scan": {"valence": {"O 2p": 0.75, "In 4d": 0.018, "Lu 5p": 0.006, "Lu 4f": 0.209, "Y 4d": 0.013}, "conduction": {"O 2s": 0.259, "O 2p": 0.122, "In 5s": 0.301, "Lu 6s": 0.04, "Y 4s": 0.01, "Y 5s": 0.246, "Y 4d": 0.017}}, "gap_eV": {"r²SCAN": 3.613, "HSE06": 4.705, "dielectric-dependent hybrid": 5.314, "that hybrid with spin–orbit coupling": 5.296}, "structure_before_relaxing_A": {"symbols": ["O", "O", "O", "O", "O", "O", "O", "O", "O", "O", "O", "O", "In", "In", "In", "Lu", "Y", "Y", "Y", "Y"], "cell": [[5.695, 0.0, 0.0], [0.0, 5.695, 0.0], [0.0, 0.0, 8.054]], "positions": [[1.281375, 1.566125, -0.201349], [4.128875, 1.281375, 0.201349], [1.566125, 4.413625, -0.201349], [4.413625, 4.128875, 0.201349], [0.284752, 0.0, 2.0135], [2.562748, 2.8475, 2.0135], [1.281375, 1.566125, 4.228349], [4.128875, 1.281375, 3.825651], [1.566125, 4.413625, 4.228349], [4.413625, 4.128875, 3.825651], [-0.284752, 0.0, 6.0405], [3.132252, 2.8475, 6.0405], [0.0, 0.0, 0.0], [2.8475, 2.8475, 0.0], [0.0, 0.0, 4.027], [2.8475, 2.8475, 4.027], [2.8475, 0.0, 2.0135], [0.0, 2.8475, 2.0135], [2.8475, 0.0, 6.0405], [0.0, 2.8475, 6.0405]]}, "structure_after_relaxing_A": {"symbols": ["O", "O", "O", "O", "O", "O", "O", "O", "O", "O", "O", "O", "In", "In", "In", "Lu", "Y", "Y", "Y", "Y"], "cell": [[5.695, 0.0, 0.0], [0.0, 5.695, 0.0], [-0.094524, -0.069559, 8.112371]], "positions": [[1.004516, 1.686558, 7.488903], [3.910363, 1.069341, 0.53778], [1.690113, 4.5561, 7.574592], [4.59596, 3.938883, 0.623468], [0.798704, 0.387318, 2.017867], [2.019786, 3.232816, 2.018677], [0.99283, 1.739071, 4.617676], [3.915261, 1.050416, 3.394775], [1.685215, 4.575024, 4.717596], [4.607646, 3.88637, 3.494695], [4.801772, -0.456878, 6.094504], [3.58069, 2.392625, 6.093694], [-0.0, -0.0, -0.0], [2.8475, 2.8475, 0.0], [-0.047262, -0.03478, 4.056186], [2.800238, 2.81272, 4.056186], [2.927466, -0.332804, 1.957358], [-0.112003, 2.505235, 2.044412], [2.67301, 0.263244, 6.155013], [0.017479, 3.120206, 6.067959]]}}], "superlattice": {"thicknesses_A": {"KTaO₃": 21.9, "YIn₀.₇₅Lu₀.₂₅O₃": 26.4}, "atoms_held": [1, 3, 6, 8, 11, 14, 17, 20, 23, 26, 29, 31, 34, 36, 39, 42, 45, 48, 51, 53, 56, 59, 63, 66, 70, 73, 76, 79, 82, 85, 89, 92, 95, 98, 102, 105, 108, 111, 115, 118], "structure_before_relaxing_A": {"symbols": ["O", "O", "O", "O", "O", "O", "O", "O", "O", "O", "O", "O", "O", "O", "O", "O", "O", "O", "O", "O", "O", "O", "O", "O", "O", "O", "O", "O", "O", "O", "O", "O", "O", "Ta", "Ta", "Ta", "Ta", "Ta", "Ta", "Ta", "Ta", "Ta", "Ta", "Ta", "K", "K", "K", "K", "K", "K", "K", "K", "K", "K", "K", "O", "O", "O", "O", "O", "O", "O", "O", "O", "O", "O", "O", "O", "O", "O", "O", "O", "O", "O", "O", "O", "O", "O", "O", "O", "O", "O", "O", "O", "O", "O", "O", "O", "O", "O", "O", "O", "O", "O", "In", "In", "In", "In", "In", "In", "In", "In", "In", "In", "Lu", "Lu", "Lu", "Y", "Y", "Y", "Y", "Y", "Y", "Y", "Y", "Y", "Y", "Y", "Y", "Y"], "cell": [[5.695, 0.0, 0.0], [0.0, 5.695, 0.0], [-0.307203, -0.226067, 48.240067]], "positions": [[1.116533, 1.197691, 48.239817], [1.423736, 1.423758, 7.954245], [1.423736, 1.423758, 15.90874], [4.271236, 1.423742, 7.954745], [4.271236, 1.423742, 15.90924], [1.116561, 4.045191, 48.239817], [1.423764, 4.271258, 7.954245], [1.423764, 4.271258, 15.90874], [4.271264, 4.271242, 7.954745], [4.271264, 4.271242, 15.90924], [0.000361, 9e-06, 1.988624], [0.000361, 9e-06, 9.943119], [0.000361, 9e-06, 17.897614], [2.847139, 2.847509, 1.988624], [2.847139, 2.847509, 9.943119], [2.847139, 2.847509, 17.897614], [1.423736, 1.423758, 3.977498], [1.423736, 1.423758, 11.931993], [1.423736, 1.423758, 19.886488], [4.271236, 1.423742, 3.976997], [4.271236, 1.423742, 11.931492], [4.271236, 1.423742, 19.885987], [1.423764, 4.271258, 3.977498], [1.423764, 4.271258, 11.931993], [1.423764, 4.271258, 19.886488], [4.271264, 4.271242, 3.976997], [4.271264, 4.271242, 11.931492], [4.271264, 4.271242, 19.885987], [-0.000361, -9e-06, 5.965871], [-0.000361, -9e-06, 13.920366], [2.847861, 2.847491, 5.965871], [2.847861, 2.847491, 13.920366], [2.847861, 2.847491, 21.874861], [0.0, 0.0, -0.0], [0.0, 0.0, 7.954495], [0.0, 0.0, 15.90899], [2.8475, 2.8475, 7.954495], [2.8475, 2.8475, 15.90899], [0.0, 0.0, 3.977248], [0.0, 0.0, 11.931743], [0.0, 0.0, 19.886238], [2.8475, 2.8475, 3.977248], [2.8475, 2.8475, 11.931743], [2.8475, 2.8475, 19.886238], [2.847525, 0.0, 1.988624], [2.847525, -0.0, 9.943119], [2.847525, 0.0, 17.897614], [-2.5e-05, 2.8475, 1.988624], [-2.5e-05, 2.8475, 9.943119], [-2.5e-05, 2.8475, 17.897614], [2.847475, 0.0, 5.965871], [2.847475, 0.0, 13.920366], [2.5e-05, 2.8475, 5.965871], [2.5e-05, 2.8475, 13.920366], [2.5e-05, 2.8475, 21.874861], [1.075409, 1.738727, 23.279486], [0.980885, 1.669168, 31.391857], [0.886361, 1.599609, 39.504228], [3.886732, 1.051951, 24.440734], [3.792208, 0.982392, 32.553105], [3.697684, 0.912833, 40.665476], [3.910363, 1.069341, 0.53778], [1.761006, 4.608269, 23.365175], [1.666482, 4.53871, 31.477546], [1.571958, 4.469151, 39.589917], [4.572329, 3.921493, 24.526422], [4.477805, 3.851934, 32.638793], [4.383281, 3.782375, 40.751164], [4.59596, 3.938883, 0.623468], [0.775073, 0.369928, 25.920821], [0.680549, 0.300369, 34.033192], [0.586025, 0.23081, 42.145563], [1.996155, 3.215426, 25.921631], [1.901631, 3.145867, 34.034002], [1.807107, 3.076308, 42.146373], [0.969199, 1.721681, 28.52063], [0.874675, 1.652122, 36.633001], [0.780151, 1.582563, 44.745372], [3.89163, 1.033026, 27.297729], [3.797106, 0.963467, 35.4101], [3.702582, 0.893908, 43.522471], [1.661584, 4.557634, 28.62055], [1.56706, 4.488075, 36.732921], [1.472536, 4.418516, 44.845292], [4.584015, 3.86898, 27.397649], [4.489491, 3.799421, 35.51002], [4.394967, 3.729862, 43.622391], [4.872665, 5.290291, 21.885087], [4.778141, 5.220732, 29.997458], [4.683617, 5.151173, 38.109829], [4.589093, 5.081614, 46.2222], [3.557059, 2.375235, 29.996648], [3.462535, 2.305676, 38.109019], [3.368011, 2.236117, 46.22139], [-0.023631, -0.01739, 23.902954], [-0.118155, -0.086949, 32.015325], [-0.212679, -0.156508, 40.127696], [2.823869, 2.83011, 23.902954], [2.729345, 2.760551, 32.015325], [2.634821, 2.690992, 40.127696], [2.8475, 2.8475, -0.0], [-0.070893, -0.05217, 27.95914], [-0.165417, -0.121729, 36.071511], [-0.259941, -0.191288, 44.183882], [2.776607, 2.79533, 27.95914], [2.682083, 2.725771, 36.071511], [2.587559, 2.656212, 44.183882], [2.903835, 5.344806, 25.860312], [2.809311, 5.275247, 33.972683], [2.714787, 5.205688, 42.085054], [-0.135634, 2.487845, 25.947366], [5.464842, 2.418286, 34.059737], [5.370318, 2.348727, 42.172108], [2.743903, 0.315413, 21.945596], [2.649379, 0.245854, 30.057967], [2.554855, 0.176295, 38.170338], [2.460331, 0.106736, 46.282709], [-0.006152, 3.102816, 29.970913], [-0.100676, 3.033257, 38.083284], [-0.1952, 2.963698, 46.195655]]}, "structure_after_relaxing_A": {"symbols": ["O", "O", "O", "O", "O", "O", "O", "O", "O", "O", "O", "O", "O", "O", "O", "O", "O", "O", "O", "O", "O", "O", "O", "O", "O", "O", "O", "O", "O", "O", "O", "O", "O", "Ta", "Ta", "Ta", "Ta", "Ta", "Ta", "Ta", "Ta", "Ta", "Ta", "Ta", "K", "K", "K", "K", "K", "K", "K", "K", "K", "K", "K", "O", "O", "O", "O", "O", "O", "O", "O", "O", "O", "O", "O", "O", "O", "O", "O", "O", "O", "O", "O", "O", "O", "O", "O", "O", "O", "O", "O", "O", "O", "O", "O", "O", "O", "O", "O", "O", "O", "O", "In", "In", "In", "In", "In", "In", "In", "In", "In", "In", "Lu", "Lu", "Lu", "Y", "Y", "Y", "Y", "Y", "Y", "Y", "Y", "Y", "Y", "Y", "Y", "Y"], "cell": [[5.695, 0.0, 0.0], [0.0, 5.695, 0.0], [-0.307203, -0.226067, 48.240067]], "positions": [[0.806151, 1.30325, 47.698615], [1.423736, 1.423758, 7.954245], [1.413085, 1.400159, 15.87537], [4.271236, 1.423742, 7.954745], [4.273264, 1.401078, 15.93119], [1.291457, 4.308896, 47.66951], [1.423764, 4.271258, 7.954245], [1.420312, 4.247739, 15.882897], [4.271264, 4.271242, 7.954745], [4.256244, 4.246329, 15.941287], [0.131799, 0.007049, 1.928514], [0.000361, 9e-06, 9.943119], [0.085499, -0.016949, 17.899785], [2.739969, 2.852859, 2.060805], [2.847139, 2.847509, 9.943119], [2.729028, 2.79818, 17.889552], [1.41487, 1.389643, 4.026862], [1.423736, 1.423758, 11.931993], [1.467142, 1.315909, 20.130189], [4.268085, 1.402123, 3.955343], [4.271236, 1.423742, 11.931492], [4.27119, 1.395054, 19.716658], [1.398757, 4.263086, 4.027393], [1.423764, 4.271258, 11.931993], [1.480137, 4.298479, 20.062183], [4.27504, 4.260112, 3.9583], [4.271264, 4.271242, 11.931492], [4.281779, 4.242816, 19.708379], [-0.020207, -0.006594, 5.967636], [-0.000361, -9e-06, 13.920366], [2.855807, 2.842509, 5.981358], [2.847861, 2.847491, 13.920366], [3.179551, 2.67748, 21.738944], [-0.108378, -0.0132, -0.015992], [0.0, 0.0, 7.954495], [0.003922, 0.078371, 15.909184], [2.8475, 2.8475, 7.954495], [2.835686, 2.924036, 15.902184], [0.073213, -0.040545, 4.002279], [0.0, 0.0, 11.931743], [-0.049669, 0.094259, 19.902222], [2.914871, 2.805139, 3.957401], [2.8475, 2.8475, 11.931743], [2.880093, 2.980951, 19.874101], [2.83515, -0.064366, 2.079728], [2.847525, -0.0, 9.943119], [2.829654, 0.048876, 17.863625], [0.050839, 2.780802, 2.06504], [-2.5e-05, 2.8475, 9.943119], [0.002286, 2.88482, 17.859758], [2.869257, -0.014873, 5.978042], [2.847475, 0.0, 13.920366], [0.01643, 2.832895, 5.977161], [2.5e-05, 2.8475, 13.920366], [0.029847, 2.985702, 21.900353], [1.369354, 1.545009, 23.38927], [0.980885, 1.669168, 31.391857], [0.873474, 1.611975, 39.510574], [4.045015, 1.095932, 24.230993], [3.792208, 0.982392, 32.553105], [3.692896, 0.926168, 40.65744], [3.975238, 0.962805, 0.07042], [2.011089, 4.708391, 23.46163], [1.666482, 4.53871, 31.477546], [1.55774, 4.472442, 39.581729], [4.637057, 3.964703, 24.570324], [4.477805, 3.851934, 32.638793], [4.355712, 3.815271, 40.783955], [4.759432, 3.930083, 0.046696], [0.834252, 0.366235, 25.95718], [0.680549, 0.300369, 34.033192], [0.604211, 0.255739, 42.130596], [2.069041, 3.265759, 25.943531], [1.901631, 3.145867, 34.034002], [1.800999, 3.087861, 42.131819], [1.077208, 1.681272, 28.542935], [0.874675, 1.652122, 36.633001], [0.83741, 1.559248, 44.827821], [3.984007, 1.059965, 27.168895], [3.797106, 0.963467, 35.4101], [3.755376, 0.910893, 43.487837], [1.706381, 4.533532, 28.656785], [1.56706, 4.488075, 36.732921], [1.558065, 4.460045, 44.781304], [4.7404, 3.791357, 27.502975], [4.489491, 3.799421, 35.51002], [4.463345, 3.697931, 43.692679], [5.153388, 5.63488, 21.784918], [4.79291, 5.235393, 29.988248], [4.683617, 5.151173, 38.109829], [4.72055, 5.192199, 46.196389], [3.597104, 2.365774, 29.999286], [3.462535, 2.305676, 38.109019], [3.297363, 2.284126, 46.176403], [0.130495, -0.077956, 23.920828], [-0.118155, -0.086949, 32.015325], [-0.218638, -0.146956, 40.120248], [2.863605, 2.870861, 23.954268], [2.729345, 2.760551, 32.015325], [2.62674, 2.701343, 40.121189], [2.906036, 2.884939, -0.03478], [-0.019638, -0.053391, 27.965273], [-0.165417, -0.121729, 36.071511], [-0.205816, -0.181204, 44.153393], [2.849774, 2.818609, 27.97104], [2.682083, 2.725771, 36.071511], [2.583118, 2.655382, 44.156498], [2.951913, 5.423863, 25.723244], [2.809311, 5.275247, 33.972683], [2.717458, 5.220019, 42.091448], [-0.06033, 2.483043, 25.96538], [5.464842, 2.418286, 34.059737], [5.355266, 2.357698, 42.156814], [2.85243, 0.43015, 22.033965], [2.649484, 0.257169, 30.077589], [2.554855, 0.176295, 38.170338], [2.455269, 0.118245, 46.292764], [0.031752, 3.113465, 29.931895], [-0.100676, 3.033257, 38.083284], [-0.243718, 2.964488, 46.216964]]}}, "run_times": ["r²SCAN relaxation of a strained layer in the DFT code, 4 runs (20 atoms): 36 to 147 s each on 16 vCPUs (Intel Xeon).", "r²SCAN bands and permittivity of a strained layer in the DFT code, 2 runs (20 atoms): 129 to 236 s each on 16 vCPUs (Intel Xeon).", "r²SCAN, HSE06, dielectric-dependent hybrid and spin–orbit levels of a strained layer in the DFT code, 2 runs (20 atoms): 157 to 266 s each on 16 vCPUs (Intel Xeon).", "r²SCAN relaxation of the superlattice (120 atoms): 262 s on 16 vCPUs (Intel Xeon).", "r²SCAN levels of a strained layer in the DFT code, without and with spin–orbit coupling (20 atoms): 17 s on 32 vCPUs (AMD EPYC).", "dielectric-dependent hybrid levels of a strained layer in the DFT code, without and with spin–orbit coupling (20 atoms): 50 s on 32 vCPUs (Intel Xeon)."]}